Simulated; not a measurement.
{"material": "amorphous C₄₆Si₃₅B₁₁H₈ at 2.698 g/cm³", "nominal_atomic_percent": {"B": 11.0, "C": 46.0, "H": 8.0, "Si": 35.0}, "how_its_cells_were_made": "Learned potentials (NEPs) cooled 6 melts of about 106 atoms (starting temperature 3700 to 4000 K) at 8.2 to 33 K/ps, at the stated density. Of several coolings of each, the amorphous one of lowest energy was annealed by the learned potential PET-MAD. The amorphous ones were 5 from the NEP fitted to PBEsol. VASP, in r²SCAN+rVV10 without spin, then relaxed each glass's atoms at 0 K. Springs hindered gas molecules from forming while it was hot. The density is an input. So fast a quench leaves far more dangling bonds than a real film has, and the composition may really crystallise or unmix.", "remarks": ["Some of these results are doubtful; see the notes after them."], "cell": "Number 2 of 5. One cell's values scatter about the glass's.", "atoms_in_the_cell": {"B": 11, "C": 48, "H": 9, "Si": 37}, "structure": {"method": "A learned potential's quench, last relaxed in r²SCAN+rVV10 by our DFT code.", "cubic_cell_side_angstrom": 10.238, "positions_angstrom": {"B": [[9.57, 8.13, 2.82], [4.33, 6.07, 2.36], [9.58, 1.81, 3.12], [0.52, 3.69, 3.88], [1.7, 1.62, 3.8], [6.84, 2.78, 7.34], [6.83, 6.19, 1.0], [2.06, 0.65, 9.59], [1.31, 5.36, 5.9], [2.06, 7.95, 5.99], [2.26, 5.15, 0.84]], "C": [[3.36, 4.31, 9.99], [1.84, 6.57, 10.16], [5.36, 6.2, 6.11], [2.04, 6.56, 5.14], [3.59, 8.5, 6.01], [10.17, 1.57, 7.11], [5.09, 1.11, 6.09], [6.27, 0.42, 0.63], [6.94, 2.25, 3.15], [2.9, 5.45, 2.33], [0.81, 8.71, 6.69], [1.43, 2.04, 10.09], [5.4, 5.7, 1.3], [2.13, 0.41, 4.73], [8.61, 6.94, 5.58], [9.63, 9.08, 4.01], [7.95, 9.78, 6.04], [7.28, 1.41, 8.01], [0.37, 6.69, 9.66], [8.87, 9.12, 8.71], [10.11, 6.63, 2.83], [1.71, 5.08, 7.44], [7.32, 3.38, 5.99], [6.36, 3.42, 9.65], [5.06, 9.96, 3.38], [8.99, 8.57, 1.43], [0.06, 4.48, 5.22], [3.68, 1.05, 9.24], [4.03, 8.65, 0.59], [1.97, 3.11, 4.02], [5.7, 3.46, 8.18], [1.22, 9.55, 9.82], [9.31, 3.86, 8.45], [6.7, 7.63, 0.36], [4.42, 6.57, 8.63], [5.8, 9.05, 8.19], [7.54, 5.26, 3.73], [7.28, 6.07, 8.33], [4.65, 7.16, 3.39], [9.76, 3.31, 2.66], [6.46, 9.46, 3.24], [4.81, 3.86, 4.54], [8.09, 5.27, 0.94], [0.67, 1.07, 2.72], [4.24, 2.67, 1.71], [9.11, 1.45, 0.08], [2.1, 8.44, 2.52], [8.16, 1.45, 3.61]], "H": [[1.21, 4.52, 0.88], [3.14, 2.77, 7.11], [7.22, 6.17, 3.22], [4.18, 3.98, 5.43], [1.76, 3.99, 7.54], [5.71, 7.38, 3.54], [2.41, 0.5, 7.42], [2.3, 3.24, 5.06], [8.42, 1.87, 4.63]], "Si": [[7.11, 9.08, 1.44], [7.83, 4.62, 9.46], [8.74, 0.4, 7.47], [9.25, 3.31, 6.46], [9.22, 5.81, 4.33], [3.94, 6.88, 5.08], [0.22, 2.14, 1.26], [1.08, 9.69, 3.44], [9.59, 9.81, 0.12], [3.97, 8.69, 2.48], [5.01, 4.08, 0.56], [8.0, 4.01, 2.47], [10.18, 2.28, 8.93], [4.79, 7.79, 7.27], [4.94, 7.14, 0.08], [2.21, 8.29, 0.59], [1.3, 0.35, 6.46], [5.98, 2.46, 4.88], [9.39, 8.51, 5.73], [1.72, 6.68, 3.21], [3.97, 10.17, 5.11], [2.87, 5.65, 8.86], [7.25, 1.66, 9.85], [7.28, 8.03, 8.89], [4.32, 2.09, 7.7], [3.15, 2.55, 0.11], [4.9, 9.94, 9.75], [0.36, 8.38, 8.56], [3.5, 3.77, 3.11], [6.33, 4.94, 5.07], [0.09, 5.42, 8.31], [7.99, 9.95, 4.22], [5.59, 5.39, 7.77], [5.58, 1.38, 2.13], [8.59, 6.21, 7.13], [6.4, 0.09, 6.99], [9.46, 6.64, 1.03]]}}, "density": {"method": "It's an input.", "g_per_cm3": 2.7}, "pressure": {"method": "The static pressure at that density, in r²SCAN+rVV10 by our DFT code.", "known_error": "It was within 1.5 GPa of VASP's in 19 films. It depends on the quench, and isn't a prediction of a deposited film's stress.", "gpa": -3.7}, "thermal_conductivity": {"method": "Calculated by the harmonic theory of Allen and Feldman, in r²SCAN+rVV10 without spin, by our plane-wave PAW DFT code. That relaxed the cell's atoms again at its volume, to 0.003 eV/Å, and found its force constants by perturbation theory, at 500 eV and the k-point (¼, ¼, ¼). They were interpolated to 4×4×4 wavevectors. The long-ranged forces of the Born charges are left out in this cell, where the filled and empty levels at that k-point, which may be a defect's, lie within 0.5 eV, and the levels there are smeared by 0.05 eV. A mode's diffusivity sums its couplings to the others by the heat flux, and we gave that sum's delta function a Gaussian's standard deviation of 1.9 meV, which is four spacings of the lower half of the modes. The modes have Bose–Einstein statistics, and the structure is frozen at every temperature. Anharmonicity, the long free paths of sound waves, any electrons' heat and a film's interfaces are left out.", "known_error": "It failed its check, and can read far too low. For 17 films of silicon nitride, silicon and carbon at room temperature, it gave a median 0.7 of the measured value, and 0.4 to 1.0 for eight in ten. It told them apart no better than one constant does. Hydrogenated silicon came out at a third of the measured value, and a bulk diamond-like carbon at under a tenth. Three carbon films read 0.8 to 1.5 at room temperature, and 0.4 to 0.9 at 100 K.", "cautions": ["Some of these results are doubtful; see the notes after them."], "at_300_k_w_per_m_k": 1.36, "along_x_y_and_z_at_300_k_w_per_m_k": [1.4, 1.28, 1.41], "by_temperature_w_per_m_k": {"100 K": 0.536, "150 K": 0.856, "200 K": 1.09, "250 K": 1.25, "300 K": 1.36, "400 K": 1.51, "500 K": 1.59, "600 K": 1.64}, "notes_on_the_results": {"cautions": ["In this cell, halving or doubling the Gaussian changes the value at 300 K by 16%.", "In this cell, halving or doubling the Gaussian changes the value at 100 K by 32%."]}}, "notes_on_the_results": {"remarks": ["1 of the 6 melts ended with crystallites or stacked layers, and is left out."]}, "run_times": ["r²SCAN+rVV10 relaxation, perturbation theory and Allen–Feldman sums in our DFT code (105 atoms): 435 s on 16 vCPUs (AMD EPYC)."]}